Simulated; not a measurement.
{"formula": "Sn2SF2", "space_group": "C2/m", "property": "band gap", "method": {"name": "HSE06, without phonons or spin–orbit coupling, but for the values that name the coupling", "program": "dft", "known_error": "In our tests on 150 semiconductors to which it gave 1 to 4 eV, HSE06 missed the measured gap by 0.3 eV on average, and was up to about 1 eV too narrow in ionic ones."}, "notes": ["HSE06's band edges were sought on its k-mesh, at points where the ground state's bands lie at or near their edges, and where its own levels pointed to a narrower gap. So a place that symmetry doesn't fix is usually taken from those bands, and is only rough.", "The change that spin–orbit coupling makes to the gap is from HSE06 made self-consistent with it.", "Coordinates of k are in the reciprocal axes of the conventional cell."], "values": {"band_gap_eV": 2.1, "gap_type": "indirect", "valence_top_at": "zone-boundary point k = (1, 0, 0)", "conduction_bottom_at": "near k = (0, 0.73, 0.5)", "least_direct_gap_eV": 2.28, "least_direct_gap_at": "near k = (0.97, 0, −0.19)", "band_gap_with_spin_orbit_eV": 2.08, "least_direct_gap_with_spin_orbit_eV": 2.27}, "structure": {"cell": {"a": 9.154, "b": 7.815, "c": 5.634, "beta": 89.08}, "sites": [["Sn", "4g", 0, 0.2409, 0], ["Sn", "4i", 0.2849, 0, 0.5497], ["S", "4i", 0.1808, 0, 0.1233], ["F", "8j", 0.1286, 0.1885, 0.6412]], "relaxed_in": "r²SCAN+rVV10", "starting_structure": "a calculated one from the Open Quantum Materials Database"}, "ground_state": {"method": "r²SCAN+rVV10", "program": "dft", "energy_above_hull_meV_per_atom": 51, "band_gap_eV": 1.68, "band_gap_with_spin_orbit_eV": 1.67, "magnetic_order": "none"}, "run_times": {"this_property": ["HSE06 single point with band energies, 2 runs (10 atoms): 7 s (3×3×3 k-mesh, bands at 3 k-points) and 42 s (54 k-points, bands at 7 k-points) on 16 vCPUs (Intel Xeon).", "HSE06+SOC single point with band energies (10 atoms, 3×3×3 k-mesh, bands at 3 k-points): 3.1 min on 16 vCPUs (Intel Xeon).", "Together these used 63 vCPU-minutes."]}}